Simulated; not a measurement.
{"formula": "PrCuS2", "space_group": "P2_1/c", "property": "phonon spectrum", "method": {"name": "harmonic phonons by finite displacements in r²SCAN", "program": "Our DFT code for the forces and phonopy 4.13 for the interpolation, with our own scripts for the force constants and sums", "known_error": "In our tests of r²SCAN on insulators without moments, the highest optical frequency at Γ, without any longitudinal shift, was typically 1.3% from the measured one (91 crystals) and the entropy at 298 K 1.2% (62), with nine in ten within about 6 and 4%, but one soft polar mode was 30% too low."}, "notes": ["The force constants are from frozen waves at 8 distinct wavevectors, on a superlattice that is at least 13 Å across.", "The LO–TO splitting is from Born charges and ε∞ found by perturbation theory in our DFT code with r²SCAN.", "The optical frequencies at Γ are without the shift of the longitudinal modes.", "The sums over the modes are given whether or not the crystal survives to each temperature, and leave out anharmonicity and thermal expansion.", "The sums also lack the part of the 4f electrons that are held in the core.", "An instability between the calculated wavevectors could be missed, as could a weak one to a uniform strain.", "The Debye temperature is that of a Debye spectrum with the same mean frequency, and can lie far from the usual one, which rests on the sound waves.", "The dispersion's lines are in the reciprocal axes of the conventional cell, and run from Γ up to the wave that doubles the primitive cell. A point with * is interpolated, which is least sure for the lowest branches, and can make a real mode imaginary. At ζ = 0 the longitudinal modes have their shift for that direction.", "Wavevectors q are in the reciprocal axes of the conventional cell.", "Our tests of these vibrations against measurement had no crystal with a partly filled 4f shell in the core.", "The remaining notes are on the crystal's structure and ground state.", "Pr is calculated as trivalent, with its 4f electrons held in the core, so their moment and levels are left out. Its PAW file is pslibrary's, regenerated with an added f projector that was set by agreement with VASP.", "r²SCAN puts Cu's and Ag's filled d levels too high, so such a compound's gap is typically 0.6 to 1.1 eV too narrow, and can close."], "values": {"has_imaginary_modes": false, "highest_frequency_cm-1": 315, "optical_frequencies_at_gamma_cm-1": [54, 70, 70, 77, 82, 86, 88, 92, 96, 100, 103, 105, 107, 110, 116, 118, 119, 134, 146, 146, 162, 176, 188, 204, 209, 211, 220, 223, 225, 230, 232, 235, 237, 247, 251, 265, 266, 270, 273, 278, 287, 288, 300, 305, 305], "highest_longitudinal_frequency_at_gamma_cm-1": 315, "frequencies_at_zone_boundary_cm-1": {"q = (1/2, 0, 0)": [49, 55, 61, 61, 62, 70, 76, 83, 84, 91, 92, 93, 97, 98, 99, 109, 111, 116, 118, 123, 124, 136, 149, 152, 180, 191, 205, 210, 215, 219, 225, 230, 232, 232, 237, 244, 245, 252, 265, 270, 271, 278, 280, 286, 296, 303, 309, 311], "q = (0, 1/2, 0)": [52, 52, 65, 65, 67, 67, 74, 74, 92, 92, 96, 96, 100, 100, 113, 113, 117, 117, 119, 119, 126, 126, 140, 140, 187, 187, 213, 213, 218, 218, 224, 224, 237, 237, 248, 248, 254, 254, 265, 265, 271, 271, 286, 286, 293, 293, 314, 314], "q = (0, 0, 1/2)": [54, 54, 57, 57, 65, 65, 80, 80, 90, 90, 96, 96, 101, 101, 106, 106, 112, 112, 123, 123, 136, 136, 142, 142, 196, 196, 211, 211, 221, 221, 228, 228, 233, 233, 242, 242, 249, 249, 273, 273, 278, 278, 280, 280, 295, 295, 301, 301], "q = (1/2, 0, 1/2)": [58, 58, 65, 65, 66, 66, 79, 79, 90, 90, 96, 96, 106, 106, 107, 107, 116, 116, 119, 119, 126, 126, 140, 140, 201, 201, 208, 208, 219, 219, 222, 222, 234, 234, 239, 239, 254, 254, 266, 266, 278, 278, 282, 282, 292, 292, 306, 306], "q = (1/2, 1/2, 0)": [60, 60, 62, 62, 69, 69, 75, 75, 84, 84, 90, 90, 96, 96, 105, 105, 117, 117, 130, 130, 134, 134, 144, 144, 193, 193, 213, 213, 219, 219, 222, 222, 240, 240, 241, 241, 251, 251, 264, 264, 276, 276, 282, 282, 287, 287, 312, 312], "q = (1/2, 1/2, 1/2)": [61, 61, 62, 62, 71, 71, 77, 77, 82, 82, 84, 84, 94, 94, 109, 109, 114, 114, 130, 130, 142, 142, 143, 143, 208, 208, 208, 208, 217, 217, 225, 225, 245, 245, 245, 245, 256, 256, 261, 261, 274, 274, 279, 279, 291, 291, 298, 298], "q = (0, 1/2, 1/2)": [61, 61, 64, 64, 72, 72, 80, 80, 83, 83, 88, 88, 95, 95, 112, 112, 118, 118, 128, 128, 131, 131, 142, 142, 206, 206, 211, 211, 221, 221, 230, 230, 237, 237, 246, 246, 253, 253, 265, 265, 273, 273, 279, 279, 295, 295, 300, 300]}, "dispersion_cm-1": {"(ζ, 0, 0)": {"ζ = 0": [0, 0, 0, 54, 70, 70, 77, 82, 86, 88, 92, 96, 100, 103, 105, 107, 110, 118, 119, 124, 134, 146, 146, 163, 183, 188, 204, 210, 211, 223, 225, 231, 232, 235, 237, 247, 250, 251, 265, 266, 270, 278, 287, 288, 297, 300, 305, 311], "ζ = 1/4*": [30, 36, 53, 57, 67, 71, 76, 78, 80, 89, 92, 97, 99, 101, 103, 109, 109, 116, 116, 126, 135, 137, 148, 158, 181, 189, 206, 209, 213, 223, 227, 228, 234, 235, 236, 238, 249, 250, 260, 269, 275, 281, 283, 285, 297, 301, 309, 310], "ζ = 1/2": [49, 55, 61, 61, 62, 70, 76, 83, 84, 91, 92, 93, 97, 98, 99, 109, 111, 116, 118, 123, 124, 136, 149, 152, 180, 191, 205, 210, 215, 219, 225, 230, 232, 232, 237, 244, 245, 252, 265, 270, 271, 278, 280, 286, 296, 303, 309, 311]}, "(0, ζ, 0)": {"ζ = 0": [0, 0, 0, 54, 70, 70, 77, 82, 86, 89, 92, 96, 101, 103, 105, 108, 110, 116, 119, 120, 134, 146, 146, 162, 176, 204, 209, 211, 214, 220, 223, 226, 231, 232, 235, 244, 251, 265, 265, 270, 273, 278, 287, 288, 289, 300, 305, 316], "ζ = 1/4*": [31, 35, 55, 58, 69, 71, 73, 83, 87, 88, 90, 97, 97, 101, 105, 111, 112, 117, 118, 124, 131, 139, 143, 155, 178, 199, 211, 213, 215, 221, 222, 226, 233, 236, 236, 248, 252, 263, 266, 268, 268, 276, 287, 287, 290, 296, 310, 315], "ζ = 1/2": [52, 52, 65, 65, 67, 67, 74, 74, 92, 92, 96, 96, 100, 100, 113, 113, 117, 117, 119, 119, 126, 126, 140, 140, 187, 187, 213, 213, 218, 218, 224, 224, 237, 237, 248, 248, 254, 254, 265, 265, 271, 271, 286, 286, 293, 293, 314, 314]}, "(0, 0, ζ)": {"ζ = 0": [0, 0, 0, 54, 70, 70, 77, 82, 88, 90, 92, 96, 100, 103, 105, 107, 110, 116, 118, 119, 134, 146, 146, 166, 188, 194, 204, 211, 213, 222, 223, 225, 231, 232, 237, 247, 251, 265, 266, 270, 271, 278, 285, 287, 288, 300, 305, 305], "ζ = 1/4*": [30, 33, 52, 60, 66, 71, 73, 76, 87, 90, 94, 96, 98, 103, 105, 110, 114, 115, 117, 120, 133, 142, 142, 159, 190, 199, 207, 212, 218, 221, 224, 227, 229, 234, 235, 240, 249, 263, 267, 272, 277, 277, 284, 285, 288, 299, 302, 304], "ζ = 1/2": [54, 54, 57, 57, 65, 65, 80, 80, 90, 90, 96, 96, 101, 101, 106, 106, 112, 112, 123, 123, 136, 136, 142, 142, 196, 196, 211, 211, 221, 221, 228, 228, 233, 233, 242, 242, 249, 249, 273, 273, 278, 278, 280, 280, 295, 295, 301, 301]}}, "density_of_states": {"bin_width_cm-1": 20, "percent_of_modes": [0, 1, 4, 11, 12, 11, 8, 4, 0, 3, 8, 11, 7, 9, 7, 4]}, "mean_frequency_cm-1": 173, "mean_frequency_by_element_cm-1": {"Pr": 113, "Cu": 107, "S": 237}, "debye_temperature_of_the_mean_frequency_K": 333, "widest_gap_cm-1": 10, "branch_groups": [{"branches": 24, "range_cm-1": [0, 166], "kinetic_energy_percent": {"Pr": 46, "Cu": 45}}, {"branches": 24, "range_cm-1": [176, 315], "kinetic_energy_percent": {"S": 91}}], "zero_point_energy_meV_per_atom": 32.3, "vibrational_free_energy_meV_per_atom": {"50 K": 32, "100 K": 28, "200 K": 8, "298 K": -22, "600 K": -156, "1000 K": -394}, "vibrational_entropy_J_per_K_mol_atoms": {"50 K": 3.9, "100 K": 11.7, "200 K": 24.7, "298 K": 33.7, "600 K": 50.5, "1000 K": 63.1}, "isochoric_heat_capacity_J_per_K_mol_atoms": {"50 K": 7.5, "100 K": 15.3, "200 K": 21.5, "298 K": 23.3, "600 K": 24.5, "1000 K": 24.8}, "isochoric_specific_heat_at_298_K_J_per_g_K": 0.347, "mean_on_site_force_constant_N_per_m": {"Pr": 127, "Cu": 52, "S": 112}, "rms_displacement_along_one_axis_at_298_K_Å": {"Pr": 0.083, "Cu": 0.128, "S": 0.086}, "rms_displacement_along_one_axis_at_0_K_Å": {"Pr": 0.035, "Cu": 0.054, "S": 0.05}, "rms_displacement_by_axis_at_298_K_Å": {"Pr": {"a": 0.086, "b": 0.077, "c": 0.084}, "Cu": {"a": 0.111, "b": 0.132, "c": 0.134}, "S": {"a": 0.088, "b": 0.083, "c": 0.087}}}, "structure": {"cell": {"a": 6.564, "b": 7.242, "c": 6.899, "beta": 97.8}, "sites": [["Pr", "4e", 0.1906, 0.052, 0.3013], ["Cu", "4e", 0.4243, 0.66, 0.4468], ["S", "4e", 0.0886, 0.7253, 0.4983], ["S", "4e", 0.4136, 0.1157, 0.725]], "relaxed_in": "r²SCAN", "starting_structure": "a measured one from the Crystallography Open Database"}, "ground_state": {"method": "r²SCAN", "program": "our DFT code", "energy_above_hull_meV_per_atom": 0, "magnetic_order_without_4f_moments": "none"}, "notes_on_the_results": {"notes": ["The zone's boundary is listed only where a wave doubles the cell. The softest mode there has 47% of its kinetic energy on Pr and 44% on Cu. Cu moves furthest."]}, "run_times": {"this_property": ["Our DFT code, r²SCAN single point (16 atoms, 96 k-points): 28 s on 4 vCPUs (AMD EPYC).", "Our DFT code, r²SCAN single point, 108 runs: from 14 s (16 atoms, 96 k-points) to 55 s (32 atoms, 48 k-points) on 16 vCPUs (AMD EPYC), summing to 62 min.", "Our DFT code, r²SCAN DFPT permittivity and Born charges with their ground state (16 atoms, 72 k-points, 640-point k-mesh for the field's response in a reduced basis): 7.5 min on 16 vCPUs (AMD EPYC).", "phonopy, phonon spectrum and thermal properties from given force constants (16 atoms): 4 s on 4 vCPUs (AMD EPYC).", "phonopy, phonon density of states from given force constants (16 atoms): 3 s on 4 vCPUs (AMD EPYC).", "phonopy, phonon dispersion from given force constants (16 atoms): 1 s on 4 vCPUs (AMD EPYC).", "Together these used 19 vCPU-hours."]}}